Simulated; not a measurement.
{"formula": "ScTaB3", "space_group": "Cmcm", "property": "optical response and colour of a metal", "method": {"name": "r²SCAN", "program": "dft", "known_error": "In our tests on 21 metals, its reflectance near 633 nm missed the measured one by 4 percentage points in the median, but by 19 to 28 in copper, TiN and AuAl₂, and in an earlier test by 38 in VN."}, "notes": ["The spectrum is that of independent particles, without local fields or spin–orbit coupling. The free electrons' damping isn't calculated, but taken as 0.1 eV. The transitions between bands are smeared by 0.1 eV, and their lifetimes, which would smooth peaks and dips, are left out.", "A reflectance is a flat surface's at normal incidence, and the colour is that of its mirror reflection in daylight. They and ε are means over polarisations. The film is free-standing and has that mean ε, and the sunlight is AM1.5G. The sphere is far smaller than the wavelength, and a value for a range is a mean over photon energy.", "The lowest plasmon is taken as the first energy at which ε₁ rises through zero with an ε₂ under 2, or under 5 if that zero is sharp. The strongest peak of energy loss can lie far higher. Over 8 eV ε₁ often grazes zero, so the plasmon can be many eV wide, and another zero could have counted. Its energy hasn't been tested against measurement."], "values": {"unscreened_plasma_energy_of_free_electrons_eV": 4.82, "least_unscreened_plasma_energy_over_polarisations_eV": 4.02, "polarisation_of_plasmon_and_onset": "along c", "lowest_plasmon_eV": 21.89, "interband_onset_eV": null, "reflectance_percent": {"450 nm": 46, "550 nm": 44, "633 nm": 44, "650 nm": 43}, "permittivity_at_633_nm": {"ε1": 7.5, "ε2": 15}, "interband_ε2": {"0.5 eV": 31, "0.75 eV": 22, "1 eV": 15, "1.25 eV": 12, "1.5 eV": 12, "2 eV": 15, "3 eV": 13, "5 eV": 9.3}, "colour_CIELAB": {"L*": 72, "a*": 0, "b*": -1, "C*": 1}, "sunlight_absorbed_by_an_opaque_piece_percent": 49, "daylight_through_a_10_nm_film_percent": 29, "width_of_hyperbolic_range_eV": 0.0, "absorption_of_a_small_sphere_in_water_um2_per_um3": {"400 to 700 nm": 13, "700 to 1350 nm": 7.7}, "mean_interband_ε2_from_800_to_2500_nm": 17}, "structure": {"cell": {"a": 3.412, "b": 19.599, "c": 3.116}, "sites": [["Sc", "4c", 0, 0.0701, 0.25], ["Ta", "4c", 0, 0.7963, 0.25], ["B", "4c", 0, 0.384, 0.25], ["B", "4c", 0, 0.4773, 0.25], ["B", "4c", 0, 0.666, 0.25]], "relaxed_in": "r²SCAN", "starting_structure": "a calculated one from the Alexandria database"}, "ground_state": {"method": "r²SCAN", "program": "dft", "energy_above_hull_meV_per_atom": 16, "magnetic_order": "none"}, "notes_on_the_results": {"notes": ["The free electrons' plasma energy is 4.82 eV (4.0 along a, 4.0 along b and 6.1 along c). The plasmon is given for light polarised along c, where the crystal conducts best. That polarisation's ε₁ first rises through zero at 1.75 eV, but with an ε₂ of 10 that is too damped to count as a plasmon. The lowest zero that is sharp, or has little loss, is the plasmon at 21.89 eV.", "Up to 8 eV, the mean ε₂ of the transitions between bands has a local peak of 16 at 2.6 eV. For light polarised along c, the ε₂ of the transitions between bands is already over 1 at 0.3 eV, the lowest energy that is looked at, so no onset is given. A clear window, in which it stays under 1 just above the plasmon, is looked for only where the plasmon lies under 5 eV.", "At 633 nm, depending on the polarisation, it reflects 44% along a, 48% along b and 40% along c, a contrast of 8 points.", "The absorption of a small sphere of it in water has no strong, clear peak between 0.5 and 5 eV, but rises to 47 μm² per μm³ by 5 eV. The sphere's plasmon needs ε₁ near −3.5 and a small ε₂.", "From 6.01 eV to 8 eV, the highest that is looked at, ε₁ is negative for one polarisation and positive for another, and that is the widest of several such stretches. But to count as hyperbolic it has to be larger in size than ε₂ in both, and no such range is 0.05 eV wide. Within that stretch it comes nearest at 6.48 eV, where ε is −0.86 + 8.5i along a, 1.5 + 6.8i along b and 1.3 + 7.0i along c."]}, "run_times": {"this_property": ["r²SCAN single point with independent-particle optics (10 atoms, 640 k-points, 56 empty bands): 11 min on 4 vCPUs (AMD EPYC)."]}}